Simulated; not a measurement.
{"formula": "LaRhCuGa2", "space_group": "P4/nmm", "property": "orbital make-up of the electronic states", "method": {"name": "r²SCAN, with Löwdin's projections of the states", "program": "our DFT code", "known_error": "In our tests on 61 crystals, our DFT code and VASP agreed within 0.05 eV on a centre and 1 point on a share nine times in ten, but another choice of orbitals often changes a share by 10 to 60% of itself, and typically moves a centre by 0.1 eV, or by 0.3 for an early metal's d and 0.7 for a metal's p."}, "notes": ["Our DFT code projects the states on free atoms' orbitals, made orthogonal by Löwdin's method, and our own script averages over energy, so counts and shares are approximate.", "A shell's centre is the mean energy of the middle 80% of its filled states, over all its element's atoms, and its marks are the means around their 10% and 90% points. Its count includes its share of the bonds, so a formally empty shell has one too.", "Energies are from the Fermi level, and states are counted down to −12 eV, or −17 for La 5d, Ga 4s and Ga 4p. A shell may have gaps between its marks, so its centre is a mean and needn't be a level. Weight in a distant band can pull a mark far out, and the centre too.", "Densities of states are of both spins, and are converged to about 5%, except beside narrow peaks and in dips. Those at the Fermi level are averaged over about 0.1 eV, so beside a steep edge they take in its tail.", "The rest of the states lies in shells that aren't named, such as most elements' outer s, or in no orbital, as between the atoms. Most metals' empty p shells aren't projected on, so their neighbours' counts and shares take in part of that weight.", "The d shell of La is wide enough to take in part of the neighbours' states, so its weight in the filled states and at the Fermi level can be too high.", "The f shell of La is empty in the free atom, so its count is mixed in from other states, and its weight in the filled states and at the Fermi level depends much on the projection."], "caution": "The crystal's structure or ground state is in some doubt; see the notes after the results.", "structure": {"origin_choice": 2, "cell": {"a": 4.297, "c": 10.111}, "sites": [["La", "2c", 0.25, 0.25, 0.2473], ["Rh", "2c", 0.25, 0.25, 0.6319], ["Cu", "2a", 0.75, 0.25, 0], ["Ga", "2b", 0.75, 0.25, 0.5], ["Ga", "2c", 0.25, 0.25, 0.8805]], "relaxed_in": "r²SCAN", "starting_structure": "a calculated one from the Open Quantum Materials Database"}, "values": {"filled_shells": {"La 5d": {"electrons_per_atom": 2.0, "centre_eV": -2.57, "lower_mark_eV": -6.8, "upper_mark_eV": -0.3}, "La 4f": {"electrons_per_atom": 0.2, "centre_eV": -1.73, "lower_mark_eV": -4.5, "upper_mark_eV": -0.2}, "Rh 4d": {"electrons_per_atom": 8.4, "centre_eV": -2.44, "lower_mark_eV": -4.1, "upper_mark_eV": -1.2}, "Cu 3d": {"electrons_per_atom": 9.7, "centre_eV": -3.29, "lower_mark_eV": -4.0, "upper_mark_eV": -2.5}, "Ga 4s": {"electrons_per_atom": 1.2, "centre_eV": -6.63, "lower_mark_eV": -8.4, "upper_mark_eV": -2.2}, "Ga 4p": {"electrons_per_atom": 2.2, "centre_eV": -2.67, "lower_mark_eV": -5.8, "upper_mark_eV": -0.4}}, "states_at_the_fermi_level_per_eV_per_atom": 0.74, "mean_states_per_eV_per_atom_in_ranges_from_the_fermi_level": {"−1.5 to 0 eV": 0.52, "−0.3 to 0 eV": 0.63, "0 to 0.3 eV": 0.72, "0 to 1.5 eV": 0.51}, "shares_at_the_fermi_level_percent": {"Ga 4p": 40, "La 5d": 27, "Rh 4d": 17, "Cu 3d": 4, "Ga 4s": 3, "La 4f": 3, "the rest": 6}, "states_at_the_fermi_level_per_eV_per_atom_of_its_element": {"La 5d": 0.98, "La 4f": 0.11, "Rh 4d": 0.62, "Cu 3d": 0.15, "Ga 4s": 0.064, "Ga 4p": 0.74}}, "ground_state": {"method": "r²SCAN", "program": "our DFT code", "energy_above_hull_meV_per_atom": 43, "magnetic_order": "none"}, "notes_on_the_results": {"notes": ["Within 1.5 eV of the Fermi level the density of states, per eV and atom and averaged over about 0.1 eV, is highest (0.74) at +0.10 eV. Within 1.5 eV of the Fermi level it is lowest (0.35) at +1.45 eV.", "The remaining notes are on the crystal's structure and ground state.", "Another structure of this formula, one from OQMD in space group P4/nmm too but with its atoms arranged differently, lies 42 meV per atom below the crystal."]}, "run_times": {"this_property": ["Our DFT code, r²SCAN single point with density of states (10 atoms, 256 k-points, 1,575-point k-mesh for the density of states): 17 s on 16 vCPUs (AMD EPYC)."]}}